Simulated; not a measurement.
{"formula": "Mg8Ir2In", "space_group": "C2/m", "property": "plasma frequency and Fermi velocity", "method": {"name": "r²SCAN", "program": "The DFT code and BoltzTraP2 26.3.1", "known_error": "In our tests on 28 metals, its plasma frequencies missed the measured ones by 13% in the median and were mostly too high, most of all in the magnets Fe and FeSn, at 1.7 and 2.6 times the measured."}, "notes": ["BoltzTraP2 interpolated the bands from 2049 irreducible k-points. The sums over the Fermi surface are at 300 K, without spin–orbit coupling. The plasma frequency is Drude's, unscreened. All electrons are taken to have one mean free path λ, which isn't calculated. Correlations that make electrons heavier are left out."], "values": {"plasma_frequency_eV": 4.25, "rms_fermi_velocity_1e5_m_per_s": 6.91, "resistivity_times_mean_free_path_1e-16_ohm_m2": 19.7, "lowest_plasma_frequency_eV": 3.67, "highest_plasma_frequency_eV": 4.62, "resistivity_times_mean_free_path_along_best_axis_1e-16_ohm_m2": 17.2, "resistivity_times_mean_free_path_along_worst_axis_1e-16_ohm_m2": 25.2}, "structure": {"cell": {"a": 8.105, "b": 11.829, "c": 4.908, "beta": 101.54}, "sites": [["Mg", "4g", 0, 0.256, 0], ["Mg", "4i", 0.3785, 0, 0.195], ["Mg", "8j", 0.1895, 0.1368, 0.5703], ["Ir", "4h", 0, 0.3237, 0.5], ["In", "2a", 0, 0, 0]], "relaxed_in": "r²SCAN", "starting_structure": "a calculated one from the Alexandria database"}, "ground_state": {"method": "r²SCAN", "program": "dft", "energy_above_hull_meV_per_atom": 85, "magnetic_order": "none"}, "notes_on_the_results": {"notes": ["The plasma frequency is 4.62 eV at 19° from c, 4.40 along b and 3.67 at 19° from the normal to the bc plane, with a root mean square of 4.25. On their own k-mesh, these sums have 0.30 states per eV and atom at the Fermi level.", "The resistivity times λ is 17.2 × 10⁻¹⁶ Ω m² at 18° from c, 18.3 along b and 25.2 at 18° from the normal to the bc plane, with a harmonic mean of 19.7."]}, "run_times": {"this_property": ["r²SCAN single point with band energies, 8 runs (11 atoms, 200 k-points): from 6 s (bands at 103 k-points) to 27 s (bands at 1,024 k-points) on 16 vCPUs, summing to 2.5 min.", "BoltzTraP2, band interpolation and Boltzmann transport, 4 runs (11 atoms, 7 bands): from 5 s (103 irreducible k-points) to 20 s (2,049 irreducible k-points) on 4 vCPUs (Intel Xeon), summing to 38 s.", "Together these used 43 vCPU-minutes."]}}